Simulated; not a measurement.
{"formula": "LiCeP4O12", "space_group": "C2/c", "property": "Bader charges", "method": {"name": "r²SCAN+U (U = 1 eV on Ce), with Bader's analysis of the density", "program": "our DFT code", "known_error": "In our tests on over 100 crystals, our DFT code's and VASP's mean charges of an element differed by 0.01 e in the median, and by about 0.3 e at most, in perchlorates, where our DFT code's match a calculation with all the electrons."}, "notes": ["Sites are numbered by element in the order of the structure's list, and are given only where an element's atoms differ by 0.05 e or more.", "A Bader charge is not an oxidation state: in a salt it's usually smaller, and in an alloy it also counts how the atoms share the space.", "Our own script averages the atoms' charges, and gives any maximum of the density on a bond between two like atoms of a non-metal or metalloid to those atoms.", "The remaining notes are on the crystal's structure and ground state.", "In our tests on UO₂, CeO₂ and CeF₃, the gap in r²SCAN+U was about 1 to 3 eV too narrow (against the measured gaps in Chen and Kaltsoyannis, J. Phys. Chem. C 126, 11426, 2022; Lukens et al., Chemical Science, 2023; and Itoh et al., Journal of Luminescence, 2009).", "r²SCAN+U can choose the wrong magnetic order, or give one to a crystal that really has none."], "caution": "The crystal's structure or ground state is in some doubt; see the notes after the results.", "structure": {"cell": {"a": 16.536, "b": 7.1, "c": 9.868, "beta": 126.42}, "sites": [["Li", "4e", 0, 0.1999, 0.25], ["Ce", "4e", 0, 0.6977, 0.25], ["P", "8f", 0.1386, 0.0614, 0.1647], ["P", "8f", 0.1495, 0.3363, 0.5965], ["O", "8f", 0.0653, 0.009, 0.201], ["O", "8f", 0.0752, 0.3953, 0.4175], ["O", "8f", 0.1148, 0.2237, 0.0514], ["O", "8f", 0.1307, 0.3821, 0.7227], ["O", "8f", 0.1615, 0.1129, 0.5906], ["O", "8f", 0.2433, 0.092, 0.3453]], "relaxed_in": "r²SCAN+U (U = 1 eV on Ce)", "starting_structure": "a measured one from the Crystallography Open Database"}, "values": {"mean_charges_e": {"Li": 0.91, "Ce": 2.37, "P": 3.88, "O": -1.57}, "charges_of_unlike_sites_e": {"O1": -1.57, "O2": -1.56, "O3": -1.54, "O4": -1.53, "O5": -1.61, "O6": -1.6}, "mean_basin_volumes_Å3": {"Li": 3.1, "Ce": 17.5, "P": 2.8, "O": 16.4}}, "ground_state": {"method": "r²SCAN+U", "program": "our DFT code", "energy_above_hull_meV_per_atom": 0, "magnetic_order": "ferromagnetic", "kind_of_order_is_decided_in_this_method": false}, "notes_on_the_results": {"notes": ["The remaining notes are on the crystal's structure and ground state.", "The magnetic order is undecided, since the lowest states are too close to rank with confidence."]}, "run_times": {"this_property": ["Our DFT code, r²SCAN+U single point with Bader charges (36 atoms, 96 k-points, spin-polarised): 2.1 min on 16 vCPUs (AMD EPYC)."]}}